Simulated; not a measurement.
{"formula": "Ba6SeS5", "space_group": "C2/m", "property": "electric field gradients and quadrupole couplings", "method": {"name": "r²SCAN+rVV10", "program": "dft", "known_error": "In our tests on 74 crystals, 83 quadrupole couplings of various elements lay typically 10% from the measured ones, and within 25% four times in five, though small ones can be far off."}, "notes": ["The gradients are for atoms at rest. Vzz is the tensor's principal value of largest size. A coupling is the size of eQVzz/h, for the isotope's tabulated quadrupole moment Q (Stone, IAEA, INDC(NDS)-0833, 2021). A site's number counts its element's sites in the structure's order.", "The remaining notes are on the crystal's structure and ground state.", "The gap in r²SCAN+rVV10 is typically 20 to 30% too narrow, by our tests."], "values": {"sites": {"Ba1": {"Vzz_1e21_V_per_m2": -0.94, "asymmetry": 0.38, "isotope": "137Ba", "quadrupole_coupling_size_MHz": 5.34, "highest_NQR_line_MHz": 2.73}, "Ba2": {"Vzz_1e21_V_per_m2": -0.91, "asymmetry": 0.19, "isotope": "137Ba", "quadrupole_coupling_size_MHz": 5.22, "highest_NQR_line_MHz": 2.63}, "Se": {"Vzz_1e21_V_per_m2": -0.075, "asymmetry": 0.46}, "S1": {"Vzz_1e21_V_per_m2": -0.5, "asymmetry": 0.74, "Vzz_axis": "towards a neighbouring Ba", "isotope": "33S", "quadrupole_coupling_size_MHz": 0.831, "highest_NQR_line_MHz": 0.452}, "S2": {"Vzz_1e21_V_per_m2": 0.164, "asymmetry": 0.06, "Vzz_axis": "at 54° to its shortest bond (to Ba)", "isotope": "33S", "quadrupole_coupling_size_MHz": 0.275, "highest_NQR_line_MHz": 0.138}, "S3": {"Vzz_1e21_V_per_m2": 0.29, "asymmetry": 0.03, "Vzz_axis": "at 79° to its shortest bond (to Ba)", "isotope": "33S", "quadrupole_coupling_size_MHz": 0.49, "highest_NQR_line_MHz": 0.245}}}, "structure": {"cell": {"a": 7.873, "b": 13.637, "c": 7.872, "beta": 109.48}, "sites": [["Ba", "4i", 0.2542, 0, 0.7465], ["Ba", "8j", 0.2465, 0.3306, 0.7478], ["Se", "2a", 0, 0, 0], ["S", "2d", 0, 0.5, 0.5], ["S", "4g", 0, 0.3332, 0], ["S", "4h", 0, 0.1658, 0.5]], "relaxed_in": "r²SCAN+rVV10", "starting_structure": "a calculated one from the Alexandria database"}, "ground_state": {"method": "r²SCAN+rVV10", "program": "dft", "energy_above_hull_meV_per_atom": 3, "magnetic_order": "none"}, "notes_on_the_results": {"notes": ["By Löwdin's projections, S1's p orbital along the axis of Vzz holds 1.62 electrons, and the two across it 1.62 each on average; S2's p orbital along the axis of Vzz holds 1.61 electrons, and the two across it 1.62 each on average; S3's p orbital along the axis of Vzz holds 1.61 electrons, and the two across it 1.62 each on average. These counts move charge from anions to cations, so they compare only between sites with like neighbours, and to about 0.03 electron. In our tests an imbalance of under 0.2 electron followed the gradient poorly."]}, "run_times": {"this_property": ["r²SCAN+rVV10 single point with electric field gradients (12 atoms, 96 k-points): 10 s on 16 vCPUs (AMD EPYC).", "r²SCAN+rVV10 single point (12 atoms, 96 k-points): 13 s on 16 vCPUs (AMD EPYC).", "Together these used 6.1 vCPU-minutes."]}}